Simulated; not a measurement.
{"formula": "SrCaMg2F8", "space_group": "I-4", "property": "point defect", "of": {"defect": "Al on Mg's site", "site": ["Mg", "2d", 0, 0.5, 0.75]}, "method": {"name": "r²SCAN supercell at one k-point, searched from several starting structures in PBEsol, corrected for its size, and set against HSE06's band edges", "program": "VASP 6.6.1, with our DFT code for the band edges and the permittivity, and pydefect 0.10.1 for the correction"}, "notes": ["Only the nearest neighbours are listed, so longer bonds may be left out.", "The remaining notes are on the crystal's structure and ground state.", "The gap of a halide in r²SCAN is typically 25 to 35% too narrow, by our tests."], "caution": "Some of these results are doubtful; see the notes after them.", "values": {"stable_charges": null, "transition_levels": null, "formation_energy_with_fermi_level_at_valence_band_top_eV": null, "formation_energy_with_fermi_level_in_mid_gap_eV": null}, "structure": {"cell": {"a": 5.33, "c": 11.206}, "sites": [["Sr", "2a", 0, 0, 0], ["Ca", "2c", 0, 0.5, 0.25], ["Mg", "2b", 0, 0, 0.5], ["Mg", "2d", 0, 0.5, 0.75], ["F", "8g", 0.165, 0.252, 0.4089], ["F", "8g", 0.1827, 0.749, 0.8346]], "relaxed_in": "r²SCAN", "starting_structure": "a calculated one from the Alexandria database"}, "ground_state": {"method": "r²SCAN", "program": "our DFT code", "energy_above_hull_meV_per_atom": 67, "magnetic_order": "none"}, "notes_on_the_results": {"notes": ["Charges from +1 to −1 were calculated, in a supercell of 60 atoms whose images lie 10.1 Å apart. There, at one mean-value k-point, away from Γ, VASP relaxed ten defect structures with PBEsol, and then, with r²SCAN, the best at each charge that the defect held. A relaxation stops, often at its first step in the second functional, once it is predicted to gain under 4 meV more in the first or 8 meV in the second, and that gain is counted. One that runs out of steps may have up to 50 meV left. The size correction (after Kumagai and Oba) uses a static permittivity of 10.6 to 13.9 by axis. Of two sites it is on the one that is lowest at a charge of +1, by 0.03 eV in PBEsol. Its other charges were started only there, and on another site its levels may differ.", "The band edges are HSE06's, by our DFT code, 9.2 eV apart. Aligned by the mean electrostatic potential, HSE06's valence-band top lies 1.07 eV below r²SCAN's, and its conduction-band bottom 0.33 eV above r²SCAN's, whose gap is 7.75 eV with the supercell's settings. Unless it is said below, a deep level stays put while those edges move, so its depth changes by that edge's shift.", "The defect's levels aren't settled, since at a charge of −1 the whole cell rearranged. Started from the same rearrangement, the perfect supercell gains nothing that matters in PBEsol, so the rearrangement is the defect's own, and reaches too far for this cell.", "The study goes on without counting those runs of the defect, so none of the numbers below is settled. As the Fermi level rises through the gap, the defect's charge goes from +1 to −1. (+1/−1) lies 7.93 eV above the valence-band top and 1.22 eV below the conduction-band bottom. It takes more than one electron at once (negative U), and there the charge 0 lies 0.35 eV higher. A missing state could only deepen the donor level.", "At a charge of +1, it has 5 F at 1.73 to 1.99 Å, where Mg had 4 F at 1.90 Å, and lies 0.3 Å off the site. At a charge of −1, it has 4 F at 1.83 to 1.92 Å, where Mg had 4 F at 1.90 Å, and lies 0.7 Å off the site, and 5 F atoms have moved 0.6 to 0.8 Å off their sites.", "Formation energy, not settled: −1.96 eV with the Fermi level in mid-gap (−6.53 eV at the valence-band top and 0.18 eV at the conduction-band bottom), under the conditions of growth that favour the defect most, with chemical potentials, counted from the elements at 0 K, of 0.00 eV for Al and −1.06 eV for Mg, in equilibrium with elemental Al, solid MgF₂ from the Materials Project, solid SrF₂ from the Materials Project and solid SrAlF₅ from the Materials Project. Where the energy is below zero, the defect would form until it had moved the Fermi level. These energies put the crystal 67 meV per atom above its competing phases of other formulas, so it is taken as level with them, which narrows the chemical potentials' range or fixes them.", "At a charge of −1 the defect can capture a hole from the valence-band top, which frees 7.58 eV. Its luminescence isn't settled, since its levels aren't, so these numbers are only for information. The atoms then move, by 4.9 amu^½ Å in mass-weighted distance, and give 2.21 eV to phonons, so the emission peaks at 5.38 eV. Of that relaxation, 0.79 eV is the correction for the cell's size, mostly for the ions' polarisation beyond it. The motion and its forces are only those within the cell. By the forces that set off that motion, the phonons' mean energy is 50 meV, and so the Huang–Rhys factor is 45. That makes the band 0.78 eV wide at half its height in the cold, and 0.90 eV at 300 K. The two states' parabolas cross 3.3 eV up, which is the classical barrier to capture without light. Any error in HSE06's gap passes into these energies. This capture is at the level (0/−1), 7.58 eV above the valence-band top and 1.57 eV below the conduction-band bottom. That isn't among the levels above, since the state at a charge of 0 misses being stable by 0.35 eV where it comes nearest. In that state, with one unpaired electron and 41% of the atoms' spin on one Al, it has 4 F at 1.78 to 1.81 Å, where Mg had 4 F at 1.90 Å, and lies 0.5 Å off the site.", "At a charge of −1 at least one starting structure didn't settle, or rearranged the whole cell, and is left out.", "These further numbers aren't settled. Another state at a charge of −1 isn't counted, since the whole cell rearranged. If it is counted, then by r²SCAN's own states, at +1, 0 and −1, (+1/−1) lies 1.52 eV below the conduction-band bottom."], "on_the_method": {"known_error": "Twenty donors' levels were 0.15 eV from measured ones on average, but the seven deeper than 0.1 eV were 0.4 off and the worst 1.4; formation energies were 0.5 eV off for Schottky and Frenkel pairs, nearly all in halides, and a like calculation of neutral oxygen vacancies was 0.8 eV off."}}, "run_times": {"this_property": ["Our DFT code, r²SCAN single point (12 atoms, 75 k-points): 9 s on 4 vCPUs (Intel Xeon).", "Our DFT code, HSE06 single point with band energies (12 atoms, 32 k-points, bands at 1 k-point): 19 s on 16 vCPUs (AMD EPYC).", "Our DFT code, r²SCAN single point with band energies (12 atoms, 128 k-points, bands at 4 k-points): 15 s on 4 vCPUs (Intel Xeon).", "Our DFT code, r²SCAN DFPT Γ-point phonons, permittivity and Born charges with their ground state (12 atoms, 75 k-points, further k-points of its own for the field's response): 37 s on 16 vCPUs (Intel Xeon).", "pydefect, finite-size charge corrections, 10 runs: 1 to 3 s each on 4 vCPUs (AMD EPYC), summing to 20 s.", "Its runs, timed or not, include those on the perfect crystal, and any on an element, but not those behind its hull of competing phases."]}}